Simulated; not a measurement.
{"material": "amorphous Si₅₅Y₃₆Ca₉ oxide", "nominal_atomic_percent": {"Ca": 3.3, "O": 63.37, "Si": 20.15, "Y": 13.19}, "how_its_cells_were_made": "The learned potential PET-MAD-S 1.6 cooled 6 melts of about 99 atoms (starting temperature 3900 to 4200 K) at 86 to 93 K/ps, with its pressure corrected to DFT's, to 45% of their starting temperature, and then to 300 K in a few ps. VASP, in r²SCAN+rVV10 without spin, then relaxed each glass's atoms and volume at 0 K. Springs kept the hot anions from pairing. So fast a quench leaves more disorder than a real glass has, and the composition may really crystallise or unmix.", "cell": "Number 5 of 6. One cell's values scatter about the glass's.", "atoms_in_the_cell": {"Ca": 3, "O": 64, "Si": 20, "Y": 14}, "structure": {"method": "A learned potential's quench, last relaxed in r²SCAN+rVV10 by our DFT code.", "cubic_cell_side_angstrom": 11.079, "positions_angstrom": {"Ca": [[0.76, 4.51, 0.98], [2.34, 0.82, 1.95], [3.71, 6.66, 10.53]], "O": [[9.01, 8.41, 5.26], [5.11, 9.72, 10.68], [2.93, 10.61, 4.2], [0.59, 9.33, 1.13], [10.92, 8.5, 3.61], [3.68, 1.91, 3.55], [9.92, 10.99, 11.07], [8.14, 2.65, 8.36], [4.22, 4.22, 10.25], [5.58, 0.22, 4.28], [8.12, 1.75, 2.17], [8.48, 1.98, 5.73], [1.06, 8.35, 7.44], [2.93, 5.22, 1.23], [1.22, 4.12, 3.27], [4.74, 3.55, 1.84], [10.21, 1.32, 7.68], [4.08, 3.22, 7.91], [6.73, 3.17, 4.05], [1.16, 3.73, 8.15], [9.52, 9.17, 7.94], [5.73, 7.5, 9.47], [4.66, 1.24, 9.75], [2.74, 8.1, 1.95], [9.82, 8.23, 10.73], [6.19, 2.68, 6.63], [4.14, 6.34, 4.24], [2.55, 2.75, 0.52], [1.9, 0.37, 8.27], [7.34, 9.68, 9.4], [0.12, 3.7, 5.71], [2.75, 10.91, 10.74], [7.1, 8.07, 0.48], [0.46, 2.01, 10.24], [6.88, 5.11, 10.03], [8.03, 4.61, 5.71], [0.59, 9.76, 9.65], [6.8, 6.91, 4.74], [10.33, 5.3, 10.36], [1.97, 5.44, 6.1], [1.51, 7.31, 10.7], [10.58, 5.55, 7.47], [9.36, 2.49, 11.07], [10.55, 5.9, 4.29], [0.49, 6.7, 1.93], [9.01, 6.83, 2.45], [3.01, 6.63, 8.36], [3.11, 9.16, 8.82], [10.7, 10.67, 5.09], [7.04, 8.74, 6.9], [6.68, 2.44, 0.22], [8.26, 6.81, 8.74], [3.94, 1.27, 6.08], [8.22, 4.36, 1.35], [7.86, 0.07, 7.31], [4.26, 3.91, 5.43], [0.01, 1.4, 1.81], [8.67, 10.31, 3.62], [9.75, 3.54, 3.54], [5.24, 8.52, 3.56], [6.08, 6.0, 2.45], [6.15, 5.78, 7.51], [4.53, 0.49, 1.32], [3.47, 8.1, 6.28]], "Si": [[11.01, 4.29, 4.21], [0.79, 4.69, 6.86], [8.65, 1.49, 7.34], [7.96, 9.61, 7.92], [10.46, 7.02, 3.09], [1.4, 7.87, 1.13], [6.72, 6.28, 8.93], [7.33, 3.17, 5.54], [8.06, 2.82, 0.93], [2.13, 10.3, 9.37], [10.55, 1.39, 0.28], [4.55, 2.72, 6.46], [6.38, 8.77, 10.35], [9.85, 9.46, 4.41], [10.65, 9.56, 10.96], [3.71, 3.9, 0.66], [2.64, 8.06, 7.68], [4.02, 0.67, 4.56], [4.43, 0.09, 10.86], [5.57, 6.92, 3.64]], "Y": [[4.08, 5.85, 6.57], [6.87, 9.43, 4.78], [10.85, 7.17, 9.05], [7.86, 5.08, 3.4], [0.08, 10.47, 7.26], [8.45, 6.39, 0.28], [6.0, 3.11, 9.31], [10.17, 3.53, 9.06], [3.08, 8.47, 4.06], [2.55, 2.34, 9.3], [9.64, 1.33, 3.63], [8.24, 6.69, 6.48], [5.83, 1.76, 2.47], [3.4, 4.29, 3.48]]}}, "density": {"method": "The volume that VASP's r²SCAN+rVV10 gave after the learned potential's quench.", "known_error": "It was 4% from the measured density (root mean square) in 45 oxide glasses and dense films.", "g_per_cm3": 3.6}, "thermal_conductivity": {"method": "Calculated by the harmonic theory of Allen and Feldman, in r²SCAN+rVV10 without spin, by our plane-wave PAW DFT code. That relaxed the cell's atoms again at its volume, to 0.003 eV/Å, and found its force constants by perturbation theory, at 500 eV and Γ. They were interpolated to 4×4×4 wavevectors, with the long-ranged forces of the Born charges. A mode's diffusivity sums its couplings to the others by the heat flux, and we gave that sum's delta function a Gaussian's standard deviation of 1.2 meV, which is four spacings of the lower half of the modes. The modes have Bose–Einstein statistics, and the structure is frozen at every temperature. Anharmonicity, the long free paths of sound waves, any electrons' heat and a film's interfaces are left out.", "known_error": "It usually reads low, and it failed its check on films. For about 55 bulk oxide glasses at room temperature, it gave a median 0.8 of the measured value, and 0.65 to 1.1 for eight in ten. About a quarter of those were measured as diffusivities, which we multiplied by our own heat capacities. For 19 oxide and nitride films the median was 0.8 too, but that range was 0.5 to 1.6, and it predicted the changes between one laboratory's films no better than assuming none. In–Zn and In–Ga–Zn oxides read 0.45 to 0.75, and no oxide of Hf or Zr could be checked. Other temperatures are nearly unchecked, and the cold values can be much lower still, as Si₃N₄'s was at 100 K.", "cautions": ["Some of these results are doubtful; see the notes after them."], "at_300_k_w_per_m_k": 0.722, "along_x_y_and_z_at_300_k_w_per_m_k": [0.685, 0.766, 0.715], "by_temperature_w_per_m_k": {"100 K": 0.406, "150 K": 0.536, "200 K": 0.621, "250 K": 0.679, "300 K": 0.722, "400 K": 0.78, "500 K": 0.816, "600 K": 0.839}, "notes_on_the_results": {"cautions": ["In this cell, some interpolated modes away from Γ are imaginary, and are left out."]}}, "dielectric_response": {"method": "Perturbation theory in r²SCAN+rVV10 by our DFT code, on a shifted 2×2×2 mesh, with the ions' part from the harmonic modes at Γ. One soft mode can dominate that part in a cell.", "known_error": "These weren't themselves checked against measurements. In 356 oxide cells both constants were a median 2% above those of a method in VASP, whose static constant erred by about 25% against measured oxides. That one was 1.6 to 1.8 times too high for five of nine films with much La or Zr, and only 0.4 to 0.6 of the four highest measured constants, those of Nb₂O₅, SrTa₂O₆, LaLuO₃ and a bismuth borate.", "electronic_dielectric_constant": 2.92, "static_dielectric_constant": 9.39, "mean_born_charges_e": {"Ca": 2.42, "O": -1.89, "Si": 3.12, "Y": 3.66}}, "run_times": ["r²SCAN+rVV10 relaxation, perturbation theory with a field and Allen–Feldman sums in our DFT code (101 atoms): 492 s on 16 vCPUs (AMD EPYC)."]}